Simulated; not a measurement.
{"formula": "GdVO4", "space_group": "I4_1/amd", "property": "relaxed structure and ground state", "method": {"name": "rev-vdW-DF2", "program": "VASP 6.6.1", "in_general": "The crystal is relaxed with density functional theory in VASP, a plane-wave PAW code, using rev-vdW-DF2, a nonlocal van der Waals functional, with spin. DFT starts from a learned potential's guess (PET-MAD or PET-OMat) where that lies near the starting structure, and from the starting structure too where the guess goes far. A few collinear magnetic orders are tried wherever a moment survives, and the relaxation keeps the starting symmetry unless such an order lowers it. All this is at 0 K, for perfectly ordered crystals, without zero-point energy, spin–orbit coupling or a Hubbard U. VASP gives the energies, forces and stresses, and our own optimiser moves the atoms and the cell, with the stress corrected for the finite cutoff."}, "structure": {"origin_choice": 2, "cell": {"a": 7.226, "c": 6.353}, "sites": [["Gd", "4a", 0, 0.75, 0.125], ["V", "4b", 0, 0.25, 0.375], ["O", "16h", 0, 0.0668, 0.2028]], "relaxed_in": "rev-vdW-DF2", "starting_structure": "a measured one from the Crystallography Open Database", "before_relaxation": {"space_group": "I4_1/amd", "origin_choice": 2, "cell": {"a": 7.19, "c": 6.33}, "sites": [["Gd", "4a", 0, 0.75, 0.125], ["V", "4b", 0, 0.25, 0.375], ["O", "16h", 0, 0.06, 0.225]]}}, "values": {"volume_Å3_per_atom": 13.82, "density_g_per_cm3": 5.45, "formation_energy_eV_per_atom": -3.166, "band_gap_eV": 2.93, "least_direct_gap_eV": 2.93, "magnetic_order": "antiferromagnetic", "net_spin_moment_μB_per_formula_unit": 0.0, "largest_atomic_spin_moment_μB": 6.82}, "measured": ["Measured at an unlisted temperature: a = 7.190 Å and c = 6.330 Å (Milligan and Vernon, Journal of Physical Chemistry 56, 145, 1952; COD 1527824). The relaxed volume is 1.4% larger. In the measured cell, the relaxed fractional coordinates put every atom within 0.15 Å of its measured place."], "notes_on_the_results": {"notes": ["Relaxed GdVO₄: space group I4_1/amd, 12 atoms in the primitive cell, 13.82 Å³ per atom, 5.45 g/cm³", "Neighbours: Gd has 8 O (4 at 2.34 and 4 at 2.47 Å) [distorted GdO₈ triangular dodecahedron]. V has 4 O at 1.72 Å [VO₄ tetrahedron, angles 101 to 114°]. O has 1 V at 1.72 Å and 2 Gd at 2.34 and 2.47 Å. The shortest Gd–V distance is 3.18 Å, Gd–Gd 3.95 Å and V–V 3.95 Å.", "DFT ends in this structure both from the starting structure and from a learned potential's guess.", "Formation energy: −3.166 eV per atom, from hcp Gd (space group P6_3/mmc, antiferromagnetic in rev-vdW-DF2, unlike the real metal), bcc V (space group Im-3m) and O₂ molecules.", "Magnetism: antiferromagnetic, with no net moment. Spins are opposed in all of the Gd–Gd pairs at 3.95 Å. The spins form alternating (110) layers, 2.6 Å apart. The moments within atomic spheres, whose radii are about 0.4 of each atom's shortest bond and so grow with it, are Gd ±6.82 μB.", "This is the lowest state found from six collinear starts. On the structure relaxed from parallel spins, rougher runs with fewer k-points give the states these energies in meV per Gd, by the share of Gd–Gd pairs that are opposed: half at 3.95 Å, half at 5.98 Å and all at 6.02 Å, −3.3; half at 3.95 Å, half at 5.98 Å and half at 6.02 Å, −2.7; 3/4 at 3.95 Å, 1/4 at 5.98 Å and half at 6.02 Å, −2.3; this order (all at 3.95 Å, all at 5.98 Å and none at 6.02 Å), −2.0; parallel, 0. With the full k-points, and relaxed only where that promised a gain, this state lies 2.0 meV per Gd below parallel spins. Relaxing this order promised next to no gain, so its structure is the one to which the parallel start relaxed. The order that is lowest in the list ends 1.2 meV per Gd above this one. The list leaves out further states, from −1.4 up.", "Band gap (rev-vdW-DF2): 2.93 eV, direct, at Γ."]}, "run_times": {"this_calculation": ["VASP, rev-vdW-DF2 single point, 8 runs (12 atoms, spin-polarised): from 50 s (3×3×3 k-mesh, light settings) to 5.2 min (5×5×5 k-mesh) on 16 vCPUs, summing to 19 min.", "VASP, rev-vdW-DF2 single point, 6 runs (24 atoms, spin-polarised): from 3.0 min (16 k-points, light settings) to 17 min (54 k-points) on 32 vCPUs, summing to 45 min.", "The learned potential PET-OMat, finite-difference Hessian to precondition DFT's relaxation, 2 runs (12 atoms): 8 s each on 4 vCPUs (AMD EPYC).", "VASP, rev-vdW-DF2 relaxation, 2 runs (12 atoms, 3×3×3 k-mesh, spin-polarised): 3.3 min (3 steps) and 6.6 min (5 steps) on 16 vCPUs.", "VASP, rev-vdW-DF2 single point with band energies (12 atoms, 108 k-points, bands at 64 k-points, spin-polarised): 7.0 min on 16 vCPUs (Intel Xeon).", "Together these used 33 vCPU-hours."]}}